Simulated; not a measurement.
{"formula": "Ca3Au2Bi3", "space_group": "Cmcm", "property": "optical response and colour of a metal", "method": {"name": "r²SCAN+rVV10", "program": "dft", "known_error": "In our tests on 21 metals, its reflectance near 633 nm missed the measured one by 4 percentage points in the median, but by 19 to 28 in copper, TiN and AuAl₂, and in an earlier test by 38 in VN."}, "notes": ["The spectrum is that of independent particles, without local fields or spin–orbit coupling. The free electrons' damping isn't calculated, but taken as 0.1 eV. The transitions between bands are smeared by 0.1 eV, and their lifetimes, which would smooth peaks and dips, are left out.", "A reflectance is a flat surface's at normal incidence, and the colour is that of its mirror reflection in daylight. They and ε are means over polarisations. The film is free-standing and has that mean ε, and the sunlight is AM1.5G. The sphere is far smaller than the wavelength, and a value for a range is a mean over photon energy.", "r²SCAN+rVV10 puts the filled d bands of Au too high, so any transitions from them begin too low, in a true metal by some tenths of an eV.", "The lowest plasmon is taken as the first energy at which ε₁ rises through zero with an ε₂ under 2, or under 5 if that zero is sharp. The strongest peak of energy loss can lie far higher. Over 8 eV ε₁ often grazes zero, so the plasmon can be many eV wide, and another zero could have counted. Its energy hasn't been tested against measurement."], "values": {"unscreened_plasma_energy_of_free_electrons_eV": 2.78, "least_unscreened_plasma_energy_over_polarisations_eV": 2.72, "polarisation_of_plasmon_and_onset": "none, as they are those of the mean ε", "lowest_plasmon_eV": 11.73, "interband_onset_eV": null, "reflectance_percent": {"450 nm": 50, "550 nm": 52, "633 nm": 48, "650 nm": 47}, "permittivity_at_633_nm": {"ε1": 9.0, "ε2": 19}, "interband_ε2": {"0.5 eV": 23, "0.75 eV": 24, "1 eV": 17, "1.25 eV": 15, "1.5 eV": 14, "2 eV": 20, "3 eV": 14, "5 eV": 6.0}, "colour_CIELAB": {"L*": 77, "a*": -2, "b*": 1, "C*": 2}, "sunlight_absorbed_by_an_opaque_piece_percent": 51, "daylight_through_a_10_nm_film_percent": 23, "width_of_hyperbolic_range_eV": 0.0, "absorption_of_a_small_sphere_in_water_um2_per_um3": {"400 to 700 nm": 13, "700 to 1350 nm": 5.9}, "mean_interband_ε2_from_800_to_2500_nm": 18}, "structure": {"cell": {"a": 4.553, "b": 11.875, "c": 16.236}, "sites": [["Ca", "4c", 0, 0.1782, 0.25], ["Ca", "8f", 0, 0.4265, 0.1048], ["Au", "8f", 0, 0.2572, 0.615], ["Bi", "4c", 0, 0.8975, 0.25], ["Bi", "8f", 0, 0.129, 0.0501]], "relaxed_in": "r²SCAN+rVV10", "starting_structure": "a calculated one from the Alexandria database"}, "ground_state": {"method": "r²SCAN+rVV10", "program": "dft", "energy_above_hull_meV_per_atom": 96, "magnetic_order": "none"}, "notes_on_the_results": {"notes": ["The free electrons' plasma energy is 2.78 eV (2.8 along a, 2.8 along b and 2.7 along c). The mean ε₁ first rises through zero at 0.64 eV, but with an ε₂ of 26 that is too damped to count as a plasmon. The lowest zero that is sharp, or has little loss, is the plasmon at 11.73 eV.", "Up to 8 eV, the mean ε₂ of the transitions between bands has a local peak of 21 at 2.2 eV. It is already over 1 at 0.3 eV, the lowest energy that is looked at, so no onset is given. A clear window, in which it stays under 1 just above the plasmon, is looked for only where the plasmon lies under 5 eV.", "At 633 nm, by axis, ε is 11 + 12i along a, 7.5 + 20i along b and 8.7 + 26i along c. Depending on the polarisation, it reflects 40% along a, 49% along b and 54% along c, a contrast of 13 points by the unrounded values.", "The absorption of a small sphere of it in water has no strong, clear peak between 0.5 and 5 eV, but rises to 82 μm² per μm³ by 5 eV. The sphere's plasmon needs ε₁ near −3.5 and a small ε₂.", "From 2.23 eV to 3.30 eV, ε₁ is negative for one polarisation and positive for another, and that is the widest of several such stretches. But to count as hyperbolic it has to be larger in size than ε₂ in both, and no such range is 0.05 eV wide. Within that stretch it comes nearest at 2.80 eV, where ε is 4.6 + 17i along a, 0.60 + 16i along b and −4.6 + 17i along c."]}, "run_times": {"this_property": ["r²SCAN+rVV10 single point with independent-particle optics (16 atoms, 180 k-points, 264 bands, k·p interpolation between the k-points): 2.1 min on 16 vCPUs (Intel Xeon)."]}}